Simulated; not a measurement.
{"material": "amorphous SiO₂/largely crystalline HfO₂ with an oxide layer of 75% Pm and 25% Ce", "family": "dipole layers between amorphous silica and largely crystalline hafnia", "design": {"dopant": "Ce", "codopant": "Pm", "share": 75}, "added_cations_1e14_per_cm2": {"Ce": 1.81, "Pm": 5.44}, "method": "Learned potentials made this structure. NEP89 quenched the two films, and PET-MAD relaxed them, and then, with every mass set to 25 u, melted the middle of the stack at 5000 K, held it at 3200 K for 4.5 ps, cooled it to 1400 K in 9 ps and then to 100 K, and relaxed it. r²SCAN in our DFT code at 500 eV (PAW, Γ point, dipole correction) then relaxed it for up to 12 steps, towards 0.12 eV/Å. Atoms tagged 0 stayed where the potentials put them, and those tagged 2 moved as one body. The undoped stacks' and crystalline oxides' values were calculated beforehand in our DFT code, with the same PAW files. A threshold shift is the vacuum step of a blank, which is the same stack with a layer of HfO₂, less this stack's. The learned potential is poor for open 4f shells, so it melted La in place of Pm, and only the DFT relaxation tells the two apart. There Pm is trivalent, with its 4f electrons held in the core, so their levels are left out of the gap.", "check_against_measurements": "This method missed its check: for six elements, differences between mean shifts were 0.32 V off, where 0.25 was allowed and predicting no change gives 0.44. That supports a large change's direction, and not its size. The other quantities are unchecked. No measured shift was compared for Ce. No measured shift was compared for Pm.", "limits": "There is no silicon channel, gate metal or fixed charge, and the layer was put at the interface by hand. The potentials have no explicit long-range electrostatics. PET-MAD's energies favour large dipoles more than r²SCAN's do, so it probably exaggerates differences between layers. The slab's free faces can set its gap. The melt's height is fixed by an assumed volume for each oxide, which the added thickness mostly repeats.", "note": "This is one small glass. Its step scatters from glass to glass by 0.6 to 1.2 V, depending on the layer, so only the mean of many is a prediction. A state's shares are as our DFT code divides it among the atoms, and another division would give other shares.", "caution": "Some of these results are doubtful; see the notes after them.", "zero_of_the_shifts": "The blank only adds HfO₂ to HfO₂, which should shift nothing, yet its vacuum step lies 0.26 ± 0.05 V from that of the stack with no layer, for an unknown cause. So the zero of these shifts is unsure by about that much, and those from the blank were mostly more negative than the measured ones.", "threshold_shift_of_all_cells_V": {"mean": -0.546, "standard_error": 0.064, "cells": 127, "mean_from_the_stack_with_no_layer": -0.279}, "r2SCAN": {"vacuum_step_hafnia_less_silica_eV": -0.798, "slab_gap_eV": 1.494, "highest_filled_state_shares": {"O": 0.95, "Si": 0.0, "Hf": 0.05, "Ce": 0.01, "Pm": 0.0}, "lowest_empty_state_shares": {"O": 0.03, "Si": 0.0, "Hf": 0.0, "Ce": 0.97, "Pm": 0.0}, "threshold_shift_V": -1.043, "largest_force_left_eV_per_angstrom": 0.201, "dopants": {"Ce": {"effective_coordination_number": 4.67, "oxygen_bond_angstrom": 2.187, "share_of_its_oxygens_on_Si": 0.11, "share_of_its_oxygens_on_Hf": 0.78}, "Pm": {"effective_coordination_number": 4.89, "oxygen_bond_angstrom": 2.362, "share_of_its_oxygens_on_Si": 0.46, "share_of_its_oxygens_on_Hf": 0.58}}, "Si_O_Si_bridges": 40, "oxygens_on_one_Si": 16, "O_O_bonds": 0}, "structure_from_the_learned_potentials": {"cell_angstrom": [10.5, 10.5, 30.0], "elements": "O Si O Si O O Si Si O Si O Si O O O O Si O O O O Si Si O O O Si O O O O O Si O O O O Si O O O O Si O O Si Si Si O O O Si O O Si O O O O O O Si Si O O O O O Si Si Si Si O Hf O O Hf O O O Hf Hf O O O Hf O Hf O Hf O O Hf O O O O Hf O O O O O Hf Hf O O Hf Hf O O Hf Hf O Hf O O Hf O O O O O O O O Hf O Hf O Hf O O O O O O Hf O O O Hf Hf Hf O Ce O O O Ce O O O Pm Pm Pm O O O Pm O Pm O Pm O", "tags": "001110000111110001010111100110010101011101101011111100110110000000000011112222222112121111212222121111112121222222222121111222211122121211112111111111111111111111111", "positions_angstrom": [[10.264, 2.8, 5.687], [2.263, 7.018, 7.231], [1.468, 7.034, 14.288], [7.487, 0.8, 12.32], [1.522, 8.368, 10.862], [3.798, 2.827, 8.476], [10.419, 5.594, 7.726], [8.931, 3.667, 6.195], [3.517, 6.931, 6.228], [2.526, 7.572, 17.107], [4.784, 1.466, 10.711], [4.794, 2.147, 12.228], [7.124, 5.542, 12.798], [4.694, 9.484, 10.819], [2.628, 7.058, 8.812], [5.298, 7.05, 8.052], [6.586, 6.3, 8.644], [6.381, 2.0, 12.754], [7.691, 7.498, 8.709], [6.421, 5.733, 10.163], [1.378, 5.684, 7.048], [10.182, 1.718, 11.363], [4.677, 9.384, 16.058], [9.254, 2.243, 10.096], [0.434, 0.231, 11.214], [4.754, 1.205, 6.535], [3.985, 2.627, 6.872], [7.062, 0.29, 10.824], [7.369, 10.142, 13.404], [5.816, 10.239, 8.505], [1.142, 0.468, 6.317], [0.934, 7.951, 17.341], [9.658, 3.0, 8.757], [3.124, 8.751, 16.006], [2.437, 2.69, 6.323], [1.809, 2.309, 18.393], [10.167, 6.987, 8.503], [7.121, 6.436, 11.465], [3.872, 7.026, 11.081], [4.595, 0.464, 15.708], [7.506, 3.908, 5.409], [1.771, 5.621, 10.862], [5.596, 0.13, 10.121], [3.308, 9.922, 7.627], [0.878, 2.717, 11.586], [5.055, 7.336, 6.465], [0.546, 9.502, 10.175], [9.042, 7.511, 9.576], [6.268, 7.752, 11.876], [8.979, 1.45, 12.442], [9.531, 8.963, 10.023], [4.705, 8.219, 11.819], [1.452, 8.335, 6.723], [1.031, 9.946, 8.723], [2.387, 7.001, 10.407], [4.182, 3.614, 12.112], [5.306, 8.948, 6.241], [3.909, 8.339, 13.218], [8.659, 6.73, 10.963], [5.923, 6.235, 5.599], [10.247, 4.506, 8.909], [1.723, 9.815, 7.302], [6.281, 4.722, 6.17], [6.855, 5.044, 7.66], [4.933, 3.802, 6.242], [8.547, 2.899, 7.578], [9.44, 5.187, 6.505], [0.447, 2.175, 8.172], [0.943, 2.064, 6.602], [4.836, 10.209, 7.199], [3.536, 1.529, 14.934], [7.302, 5.747, 14.416], [5.094, 8.926, 17.555], [9.637, 6.607, 20.492], [0.68, 6.427, 24.527], [0.675, 8.868, 24.589], [9.429, 2.481, 24.166], [2.425, 6.476, 22.569], [4.175, 6.426, 24.526], [2.426, 1.228, 22.585], [2.426, 7.722, 24.158], [4.359, 9.285, 19.464], [0.673, 2.573, 20.681], [9.426, 9.201, 22.776], [9.178, 8.257, 19.486], [5.928, 2.48, 24.166], [7.779, 8.773, 17.121], [5.786, 1.823, 20.507], [9.63, 0.165, 18.662], [2.321, 1.335, 20.317], [5.923, 6.48, 22.568], [7.927, 5.898, 17.235], [0.679, 5.063, 23.051], [2.426, 3.946, 22.769], [7.677, 8.869, 24.591], [0.677, 3.625, 24.585], [4.133, 7.814, 20.807], [9.426, 7.724, 24.159], [7.941, 10.479, 20.886], [3.893, 2.493, 20.047], [0.922, 7.758, 20.482], [4.166, 5.295, 20.948], [2.443, 10.198, 19.024], [0.694, 3.934, 19.11], [4.177, 10.315, 23.067], [0.724, 5.265, 20.943], [9.429, 6.476, 22.572], [0.573, 9.23, 19.187], [7.678, 10.316, 23.069], [5.928, 3.951, 22.772], [7.678, 1.183, 24.544], [2.427, 2.478, 24.167], [0.677, 10.315, 23.068], [9.43, 3.946, 22.767], [7.68, 5.063, 23.048], [0.68, 1.181, 24.543], [4.175, 8.867, 24.587], [9.416, 1.465, 20.434], [4.178, 1.181, 24.542], [0.366, 3.996, 16.824], [4.175, 0.152, 20.97], [7.695, 5.714, 20.746], [0.582, 10.482, 20.867], [5.928, 9.205, 22.779], [7.68, 3.626, 24.582], [5.927, 1.232, 22.585], [5.926, 7.723, 24.158], [2.328, 5.109, 18.92], [7.666, 9.633, 19.036], [10.019, 9.544, 14.958], [4.176, 5.062, 23.05], [2.426, 9.201, 22.776], [7.735, 2.57, 20.62], [9.428, 1.227, 22.586], [6.423, 3.235, 17.136], [7.675, 6.428, 24.522], [4.104, 2.955, 15.458], [8.082, 9.474, 15.158], [9.797, 5.468, 18.859], [9.452, 2.751, 18.704], [4.176, 3.624, 24.583], [6.454, 7.143, 16.849], [2.544, 6.474, 20.413], [5.742, 6.484, 20.427], [2.014, 1.06, 15.195], [7.707, 4.201, 18.798], [3.006, 6.185, 16.432], [8.021, 4.36, 14.887], [5.838, 5.897, 15.19], [6.721, 2.548, 15.316], [5.858, 3.715, 19.577], [8.118, 7.11, 14.861], [5.994, 0.441, 19.064], [0.126, 1.748, 16.691], [10.062, 6.078, 16.318], [1.534, 9.233, 13.964], [3.901, 1.296, 13.325], [3.062, 7.708, 18.642], [5.581, 6.086, 18.4], [3.431, 6.072, 14.111], [8.087, 0.966, 15.814], [2.617, 3.553, 10.301], [5.881, 8.647, 15.286], [4.061, 3.881, 17.994], [6.354, 8.324, 19.766]]}, "structure_after_r2SCAN": {"cell_angstrom": [10.5, 10.5, 30.0], "elements": "O Si O Si O O Si Si O Si O Si O O O O Si O O O O Si Si O O O Si O O O O O Si O O O O Si O O O O Si O O Si Si Si O O O Si O O Si O O O O O O Si Si O O O O O Si Si Si Si O Hf O O Hf O O O Hf Hf O O O Hf O Hf O Hf O O Hf O O O O Hf O O O O O Hf Hf O O Hf Hf O O Hf Hf O Hf O O Hf O O O O O O O O Hf O Hf O Hf O O O O O O Hf O O O Hf Hf Hf O Ce O O O Ce O O O Pm Pm Pm O O O Pm O Pm O Pm O", "tags": "001110000111110001010111100110010101011101101011111100110110000000000011112222222112121111212222121111112121222222222121111222211122121211112111111111111111111111111", "positions_angstrom": [[10.264, 2.8, 5.687], [2.263, 7.018, 7.231], [1.919, 6.395, 14.18], [7.648, 0.788, 12.207], [1.664, 8.333, 10.893], [3.798, 2.827, 8.476], [10.419, 5.594, 7.726], [8.931, 3.667, 6.195], [3.517, 6.931, 6.228], [3.162, 6.962, 16.752], [4.899, 1.435, 10.646], [4.949, 2.06, 12.177], [7.317, 5.095, 12.559], [4.965, 9.42, 10.917], [2.628, 7.058, 8.812], [5.298, 7.05, 8.052], [6.586, 6.3, 8.644], [6.549, 1.995, 12.605], [7.691, 7.498, 8.709], [6.463, 5.614, 10.104], [1.378, 5.684, 7.048], [10.311, 1.7, 11.312], [5.284, 8.762, 15.62], [9.308, 2.246, 10.108], [0.547, 0.235, 11.147], [4.754, 1.205, 6.535], [3.985, 2.627, 6.872], [7.227, 0.254, 10.733], [7.5, 10.239, 13.411], [5.816, 10.239, 8.505], [1.142, 0.468, 6.317], [1.57, 7.384, 16.888], [9.658, 3.0, 8.757], [3.742, 8.135, 15.677], [2.437, 2.69, 6.323], [2.509, 1.797, 17.97], [10.167, 6.987, 8.503], [7.285, 6.177, 11.391], [4.08, 7.0, 10.888], [5.163, -0.157, 15.302], [7.506, 3.908, 5.409], [1.993, 5.554, 10.865], [5.72, 0.095, 10.11], [3.308, 9.922, 7.627], [1.0, 2.713, 11.527], [5.055, 7.336, 6.465], [0.632, 9.45, 10.199], [9.063, 7.482, 9.574], [6.5, 7.513, 11.866], [9.13, 1.418, 12.41], [9.617, 8.875, 10.128], [4.968, 8.045, 11.75], [1.452, 8.335, 6.723], [1.031, 9.946, 8.723], [2.529, 6.965, 10.399], [4.259, 3.518, 12.182], [5.306, 8.948, 6.241], [4.213, 7.997, 13.162], [8.784, 6.537, 10.868], [5.923, 6.235, 5.599], [10.247, 4.506, 8.909], [1.723, 9.815, 7.302], [6.281, 4.722, 6.17], [6.855, 5.044, 7.66], [4.933, 3.802, 6.242], [8.547, 2.899, 7.578], [9.44, 5.187, 6.505], [0.447, 2.175, 8.172], [0.943, 2.064, 6.602], [4.836, 10.209, 7.199], [4.011, 0.967, 14.83], [7.706, 5.084, 14.152], [5.761, 8.354, 17.113], [10.427, 6.097, 20.061], [1.499, 5.915, 24.094], [1.494, 8.356, 24.156], [10.249, 1.968, 23.733], [3.245, 5.964, 22.135], [4.994, 5.913, 24.092], [3.246, 0.716, 22.151], [3.245, 7.21, 23.724], [5.152, 8.767, 19.043], [1.48, 2.072, 20.284], [10.245, 8.689, 22.342], [9.997, 7.738, 19.037], [6.748, 1.968, 23.733], [8.478, 8.246, 16.678], [6.578, 1.286, 20.073], [10.465, -0.361, 18.233], [3.116, 0.843, 19.857], [6.742, 5.968, 22.135], [8.575, 5.342, 16.973], [1.498, 4.551, 22.617], [3.246, 3.434, 22.336], [8.497, 8.356, 24.158], [1.496, 3.113, 24.152], [4.966, 7.282, 20.349], [10.246, 7.212, 23.726], [8.761, 9.916, 20.457], [4.712, 1.944, 19.483], [1.698, 7.25, 20.116], [4.929, 4.77, 20.534], [3.262, 9.703, 18.601], [1.479, 3.44, 18.706], [4.996, 9.803, 22.634], [1.51, 4.752, 20.515], [10.249, 5.964, 22.139], [1.415, 8.689, 18.79], [8.497, 9.804, 22.636], [6.748, 3.439, 22.338], [8.497, 0.671, 24.11], [3.247, 1.966, 23.734], [1.496, 9.803, 22.634], [10.25, 3.434, 22.334], [8.5, 4.55, 22.615], [1.5, 0.669, 24.11], [4.994, 8.355, 24.154], [10.24, 0.918, 20.026], [4.997, 0.669, 24.109], [0.935, 3.502, 16.373], [4.997, -0.343, 20.534], [8.515, 5.194, 20.313], [1.405, 9.969, 20.436], [6.747, 8.693, 22.346], [8.5, 3.113, 24.148], [6.747, 0.72, 22.151], [6.745, 7.211, 23.724], [3.106, 4.592, 18.524], [8.493, 9.088, 18.61], [10.343, 8.887, 14.226], [4.996, 4.55, 22.617], [3.245, 8.689, 22.343], [8.52, 1.988, 20.185], [10.247, 0.715, 22.153], [7.086, 2.633, 16.891], [8.494, 5.916, 24.088], [4.641, 2.317, 15.463], [8.545, 9.096, 14.817], [10.595, 4.974, 18.424], [10.24, 2.223, 18.353], [4.996, 3.112, 24.15], [7.125, 6.596, 16.515], [3.325, 5.957, 20.007], [6.535, 5.902, 19.984], [2.53, 0.382, 15.103], [8.506, 3.64, 18.417], [3.684, 5.578, 16.12], [8.315, 3.62, 14.487], [6.298, 5.328, 14.993], [7.236, 1.83, 15.107], [6.666, 3.304, 19.317], [8.659, 6.326, 14.604], [6.799, -0.128, 18.641], [0.751, 1.281, 16.427], [10.688, 5.582, 15.954], [2.005, 8.587, 13.943], [4.166, 1.053, 13.185], [3.66, 7.229, 18.274], [6.146, 5.537, 17.987], [3.94, 5.56, 13.881], [8.812, 0.423, 15.675], [2.728, 3.504, 10.344], [6.53, 8.084, 14.846], [4.881, 3.459, 17.667], [7.176, 7.71, 19.207]]}, "notes_on_the_results": {"known_limit": "Where our DFT code holds a lanthanide's 4f shell in the core, it uses pslibrary's PAW files with an added f projector. That projector was set by agreement with VASP, so a repeat in VASP isn't wholly independent. "}, "run_times": ["melt and quench of 2 cells with the learned potential PET-MAD, 64 runs (165 atoms): 2,588 to 6,067 s each on 4 vCPUs (AMD EPYC, Intel Xeon).", "r²SCAN relaxation in our DFT code, 128 runs (165 atoms): 529 to 2,604 s each on 16 vCPUs (AMD EPYC, Intel Xeon).", "HSE06 single point in our DFT code, 4 runs (165 atoms): 817 to 1,322 s each on 16 vCPUs (AMD EPYC, Intel Xeon)."]}